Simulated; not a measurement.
{"formula": "TaNb2Ru5", "space_group": "Pbam", "property": "optical response and colour of a metal", "method": {"name": "r²SCAN", "program": "dft", "known_error": "In our tests on 21 metals, its reflectance near 633 nm missed the measured one by 4 percentage points in the median, but by 19 to 28 in copper, TiN and AuAl₂, and in an earlier test by 38 in VN."}, "notes": ["The spectrum is that of independent particles, without local fields or spin–orbit coupling. The free electrons' damping isn't calculated, but taken as 0.1 eV. The transitions between bands are smeared by 0.1 eV, and their lifetimes, which would smooth peaks and dips, are left out.", "A reflectance is a flat surface's at normal incidence, and the colour is that of its mirror reflection in daylight. They and ε are means over polarisations. The film is free-standing and has that mean ε, and the sunlight is AM1.5G. The sphere is far smaller than the wavelength, and a value for a range is a mean over photon energy.", "The lowest plasmon is taken as the first energy at which ε₁ rises through zero with an ε₂ under 2, or under 5 if that zero is sharp. The strongest peak of energy loss can lie far higher. Over 8 eV ε₁ often grazes zero, so the plasmon can be many eV wide, and another zero could have counted. Its energy hasn't been tested against measurement."], "values": {"unscreened_plasma_energy_of_free_electrons_eV": 3.34, "least_unscreened_plasma_energy_over_polarisations_eV": 2.67, "polarisation_of_plasmon_and_onset": "along a", "lowest_plasmon_eV": 10.93, "interband_onset_eV": null, "reflectance_percent": {"450 nm": 61, "550 nm": 59, "633 nm": 57, "650 nm": 57}, "permittivity_at_633_nm": {"ε1": 20, "ε2": 33}, "interband_ε2": {"0.5 eV": 67, "0.75 eV": 52, "1 eV": 39, "1.25 eV": 28, "1.5 eV": 29, "2 eV": 34, "3 eV": 34, "5 eV": 16}, "colour_CIELAB": {"L*": 81, "a*": -1, "b*": -2, "C*": 2}, "sunlight_absorbed_by_an_opaque_piece_percent": 41, "daylight_through_a_10_nm_film_percent": 10, "width_of_hyperbolic_range_eV": 0.0, "absorption_of_a_small_sphere_in_water_um2_per_um3": {"400 to 700 nm": 6.1, "700 to 1350 nm": 3.2}, "mean_interband_ε2_from_800_to_2500_nm": 41}, "structure": {"cell": {"a": 5.408, "b": 10.487, "c": 4.3}, "sites": [["Ta", "2a", 0, 0, 0], ["Nb", "4h", 0.1502, 0.3569, 0.5], ["Ru", "2c", 0, 0.5, 0], ["Ru", "4g", 0.127, 0.7636, 0], ["Ru", "4h", 0.1751, 0.1081, 0.5]], "relaxed_in": "r²SCAN", "starting_structure": "a guess, made by putting other elements into another crystal's structure, and relaxing or resizing it with learned potentials"}, "ground_state": {"method": "r²SCAN", "program": "dft", "energy_above_hull_meV_per_atom": 0, "magnetic_order": "none"}, "notes_on_the_results": {"notes": ["The free electrons' plasma energy is 3.34 eV (3.8 along a, 2.7 along b and 3.4 along c). The plasmon is given for light polarised along a, where the crystal conducts best. That polarisation's ε₁ first rises through zero at 0.70 eV, but with an ε₂ of 42 that is too damped to count as a plasmon. The lowest zero that is sharp, or has little loss, is the plasmon at 10.93 eV.", "Up to 8 eV, the mean ε₂ of the transitions between bands has a local peak of 41 at 2.5 eV. For light polarised along a, the ε₂ of the transitions between bands is already over 1 at 0.3 eV, the lowest energy that is looked at, so no onset is given. A clear window, in which it stays under 1 just above the plasmon, is looked for only where the plasmon lies under 5 eV.", "At 633 nm, depending on the polarisation, it reflects 57% along a, 54% along b and 61% along c, a contrast of 8 points by the unrounded values.", "The absorption of a small sphere of it in water has no strong, clear peak between 0.5 and 5 eV, but rises to 28 μm² per μm³ by 5 eV. The sphere's plasmon needs ε₁ near −3.5 and a small ε₂.", "From 3.01 eV to 3.52 eV, ε₁ is negative for one polarisation and positive for another, and that is the widest of several such stretches. But to count as hyperbolic it has to be larger in size than ε₂ in both, and no such range is 0.05 eV wide. Within that stretch it comes nearest at 3.12 eV, where ε is 0.33 + 35i along a, 1.9 + 32i along b and −2.0 + 32i along c."]}, "run_times": {"this_property": ["r²SCAN single point with independent-particle optics (16 atoms, 252 k-points, 126-point k-mesh for the optics, 274 bands, k·p interpolation between the k-points): 2.0 min on 4 vCPUs (AMD EPYC)."]}}